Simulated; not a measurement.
{"formula": "La3Mg2Au3Sn", "space_group": "Amm2", "property": "surface energy and work function", "of": {"face": "(0 1 1)", "terminations": ["La, with Au at 0.47 Å beneath it as cut", "La, with Au at 0.73 Å beneath it as cut"]}, "method": {"name": "r²SCAN on a slab", "program": "dft", "known_error": "In our r²SCAN tests, work functions were 0.2 eV too low on average and up to 0.7 (37 faces of 16 crystals), and five elements' mean surface energies within 21% of measurement; compounds' are untested."}, "notes": ["The surface stress is rough: in our test on one face of a metal, it went from 0.8 to 1.9 N/m with the mesh and the thickness.", "The cut breaks 11.9 La–Au (3.20 to 3.27 Å), 5.9 La–La (3.96 Å), 5.9 La–Mg (3.50 Å), 5.9 La–Sn (3.45 Å), 3.0 Au–Sn (3.15 Å) and 3.0 Mg–Au (2.99 Å) bonds per nm², for the two new faces together.", "The slab's two sides differ, so its energy and stress are their means, and any pair of numbers is in the order of the terminations.", "The slab is bare and stoichiometric. A learned potential (PET-OMat) chose its cut and starting positions, from which r²SCAN relaxed it, with its middle held. A reconstruction may have been missed, and no other thickness was tried.", "The values leave out spin–orbit coupling."], "values": {"mean_surface_energy_J_per_m2": 1.03, "work_function_eV": [2.49, 2.74], "mean_tensile_surface_stress_averaged_over_directions_N_per_m": 0.6, "outer_atoms_move_out_from_slab_middle_A": [{"La": -0.18}, {"La": -0.13}]}, "structure": {"cell": {"a": 4.36, "b": 13.253, "c": 7.892}, "sites": [["La", "2a", 0, 0, 0], ["La", "4d", 0, 0.2023, 0.3694], ["Mg", "4e", 0.5, 0.119, 0.6966], ["Au", "2a", 0, 0, 0.6049], ["Au", "4e", 0.5, 0.1722, 0.0642], ["Sn", "2b", 0.5, 0, 0.3395]], "relaxed_in": "r²SCAN", "starting_structure": "a guess, made by putting other elements into another crystal's structure, and relaxing or resizing it with learned potentials", "slab": {"atoms": 18, "thickness_A": 13.6, "surface_cell": {"a": 4.36, "b": 7.71, "gamma": 90.0}}}, "ground_state": {"method": "r²SCAN", "program": "dft", "energy_above_hull_meV_per_atom": 0, "magnetic_order": "none"}, "notes_on_the_results": {"notes": ["Another cut of this face gives 1.04 J/m², as the mean of its two sides."]}, "run_times": {"this_property": ["The learned potential PET-OMat, first guess at the structure, which DFT may not use (9 atoms): 14 s on 4 vCPUs (AMD EPYC).", "The learned potential PET-OMat, screening and relaxations of candidate slabs, 4 runs (at most 112 atoms): from 38 s (1 face) to 2.9 min (12 faces) on 16 vCPUs, summing to 5.5 min.", "r²SCAN relaxation in a fixed cell, 6 runs (cell with vacuum): from 24 s (18 atoms, 45 k-points, 5 steps) to 82 s (36 atoms, 27 k-points, 5 steps) on 16 vCPUs (AMD EPYC), summing to 5.0 min.", "r²SCAN single point, 11 runs: from 25 s (9 atoms, 1,105 k-points) to 3.6 min (36 atoms, 52 k-points, cell with vacuum) on 16 vCPUs, summing to 15 min.", "Together these used 6.9 vCPU-hours.", "These runs were for 6 cuts of its faces together."]}}